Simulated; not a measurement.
{"formula": "CsLiGeP2", "space_group": "C2/m", "property": "relaxed structure and formation energy", "method": {"name": "r²SCAN+rVV10", "program": "dft"}, "notes": ["A learned potential took the relaxation's first steps, and DFT finished it. No distortion of lower symmetry was looked for, except any that an order of spins or orbitals brings, so the crystal may be unstable against one.", "The hull is built from a list of measured and predicted phases of these elements, in the same method. Most of those were relaxed by a learned potential and then loosely by DFT, which in a few left the potential's cell as it was.", "A label such as P1 counts that element's sites, in the structure's order.", "Our list of phases has no other structure of this formula, so none was compared."], "caution": "Some of these results are doubtful; see the notes after them.", "values": {"formation_energy_eV_per_atom": -0.482, "energy_above_hull_meV_per_atom": 56, "cohesive_energy_eV_per_atom": 3.19, "band_gap_eV": 0.37, "gap_is_direct": false, "least_direct_gap_eV": 0.47, "density_g_per_cm3": 3.6, "volume_Å3_per_atom": 25.35, "magnetic_order": "none", "dimensions_of_bonding": 3, "is_polar": false, "nearest_neighbours_Å": {"Ge–P": 2.33, "Li–P": 2.41, "Cs–P": 3.54}, "neighbours": {"Cs": "6 P at 3.54 to 3.67 Å", "Li": "4 P (2 at 2.41 and 2 at 2.56 Å) and 2 Ge at 2.86 Å [LiP₄ tetrahedron, angles 105 to 123°]", "Ge": "4 P (1 at 2.33, 1 at 2.36 and 2 at 2.41 Å) and 2 Li at 2.86 Å [GeP₄ tetrahedron, angles 96 to 116°]", "P1": "2 Ge at 2.41 Å, 1 Li at 2.56 Å and 4 Cs (1 at 3.60, 1 at 3.66 and 2 at 3.67 Å)", "P2": "2 Ge at 2.33 and 2.36 Å, 3 Li (2 at 2.41 and 1 at 2.56 Å) and 2 Cs at 3.54 Å"}, "shortest_distances_of_other_pairs_Å": {"Li–Li": 2.93, "Ge–Ge": 3.15, "Cs–Li": 3.8, "Cs–Cs": 3.89}, "lowest_mixture_of_other_formulas": [{"formula": "Cs2P3", "space_group": "Fmmm", "share_of_atoms": 0.4, "formation_energy_eV_per_atom": -0.621, "structure_is_from": "the Materials Project"}, {"formula": "Li5GeP3", "space_group": "C2/m", "share_of_atoms": 0.36, "formation_energy_eV_per_atom": -0.658, "structure_is_from": "our own calculations"}, {"formula": "Ge", "share_of_atoms": 0.14}, {"formula": "Cs2GeP2", "space_group": "Ibam", "share_of_atoms": 0.1, "formation_energy_eV_per_atom": -0.534, "structure_is_by_analogy": true}], "energy_above_that_mixture_meV_per_atom": 56}, "structure": {"cell": {"a": 13.213, "b": 3.891, "c": 9.982, "beta": 98.96}, "sites": [["Cs", "4i", 0.1471, 0, 0.1547], ["Li", "4i", 0.1896, 0, 0.5633], ["Ge", "4i", 0.4447, 0, 0.3485], ["P", "4i", 0.1144, 0, 0.7842], ["P", "4i", 0.3823, 0, 0.5578]], "relaxed_in": "r²SCAN+rVV10", "before_relaxation": {"source": "a calculated one from the Alexandria database", "space_group": "C2/m", "cell": {"a": 13.348, "b": 3.969, "c": 10.104, "beta": 98.94}, "sites": [["Cs", "4i", 0.148, 0, 0.1577], ["Li", "4i", 0.1883, 0, 0.5626], ["Ge", "4i", 0.4452, 0, 0.3489], ["P", "4i", 0.1136, 0, 0.7831], ["P", "4i", 0.3815, 0, 0.557]]}}, "notes_on_the_results": {"notes": ["With a gap as narrow as this crystal's, r²SCAN+rVV10 can put the wrong valley lowest, as it does in Ge.", "Through its 4 P, Li shares edges with 2 Li and 2 Ge, and corners with 2 Li (Li–P–Li 108°) and 4 Ge. Through its 4 P, Ge shares edges with 2 Li and 1 Ge, and corners with 4 Li and 2 Ge (Ge–P–Ge 107°). That count leaves out Cs.", "The formation energy is relative to bcc Cs, bcc Li, diamond Ge and black P (measured enthalpies usually start from red P or else from white P, which lies higher).", "No moments survive from a start with parallel spins.", "The band gap is indirect, from the zone-boundary point k = (1, 0, −0.5) to Γ. The least direct gap lies at a point near k = (0.92, 0, −0.25). Here k is in the reciprocal axes of the conventional cell.", "In r²SCAN+rVV10, a gap as narrow as this crystal's is often half the real one, or less."], "on_the_method": {"known_error": "On compounds with a large volume per atom in our tests, it missed measured formation enthalpies by 0.06 eV per atom and volumes by 1.7% on average. Its competing phases and elements may have used any of our builds. Put on one zero, their energies agreed within 0.13 meV per atom in nine of ten, but about one magnetic run in fifty ended in another state."}}, "run_times": {"relaxation_and_ground_state": ["The learned potential PET-MAD, first guess at the structure, which DFT may not use (10 atoms): 11 s on 4 vCPUs (AMD EPYC).", "r²SCAN+rVV10 single point, 3 runs (10 atoms): from 4 s (60 k-points, light settings) to 6 s (60 k-points, spin-polarised, light settings) on 4 vCPUs (AMD EPYC), summing to 16 s.", "r²SCAN+rVV10 single point (10 atoms, 160 k-points): 4 s on 16 vCPUs (AMD EPYC).", "r²SCAN+rVV10 relaxation (10 atoms, 80 k-points, 6 steps): 8 s on 16 vCPUs (Intel Xeon).", "r²SCAN+rVV10 single point with band energies, 2 runs (10 atoms, 96 k-points): 5 s (bands at 138 k-points) and 5 s (bands at 27 k-points) on 16 vCPUs (AMD EPYC).", "r²SCAN+rVV10 single point with band energies (10 atoms, 96 k-points, bands at 20 k-points): 7 s on 4 vCPUs (AMD EPYC).", "Together these used 8.1 vCPU-minutes."]}}